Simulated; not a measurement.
{"formula": "Mg3Pd2Sn", "space_group": "Cmmm", "property": "plasma frequency and Fermi velocity", "method": {"name": "r²SCAN", "program": "The DFT code and BoltzTraP2 26.3.1", "known_error": "In our tests on 28 metals, its plasma frequencies missed the measured ones by 13% in the median and were mostly too high, most of all in the magnets Fe and FeSn, at 1.7 and 2.6 times the measured."}, "notes": ["BoltzTraP2 interpolated the bands from 774 irreducible k-points. The sums over the Fermi surface are at 300 K, without spin–orbit coupling. The plasma frequency is Drude's, unscreened. All electrons are taken to have one mean free path λ, which isn't calculated. Correlations that make electrons heavier are left out."], "caution": "The crystal's structure or ground state is in some doubt; see the notes after the results.", "structure": {"cell": {"a": 4.354, "b": 13.162, "c": 3.712}, "sites": [["Mg", "2a", 0, 0, 0], ["Mg", "4j", 0, 0.178, 0.5], ["Pd", "4i", 0, 0.3364, 0], ["Sn", "2c", 0.5, 0, 0.5]], "relaxed_in": "r²SCAN", "starting_structure": "a calculated one from the Alexandria database"}, "values": {"plasma_frequency_eV": 5.1, "rms_fermi_velocity_1e5_m_per_s": 8.58, "resistivity_times_mean_free_path_1e-16_ohm_m2": 17.1, "lowest_plasma_frequency_eV": 3.67, "highest_plasma_frequency_eV": 5.8, "resistivity_times_mean_free_path_along_best_axis_1e-16_ohm_m2": 13.4, "resistivity_times_mean_free_path_along_worst_axis_1e-16_ohm_m2": 29.6}, "ground_state": {"method": "r²SCAN", "program": "dft", "energy_above_hull_meV_per_atom": 70, "magnetic_order": "none"}, "notes_on_the_results": {"notes": ["The plasma frequency is 5.80 eV along a, 5.57 along c and 3.67 along b, with a root mean square of 5.10. On their own k-mesh, these sums have 0.24 states per eV and atom at the Fermi level.", "The resistivity times λ is 13.4 × 10⁻¹⁶ Ω m² along a, 14.9 along c and 29.6 along b, with a harmonic mean of 17.1.", "The remaining notes are on the crystal's structure and ground state.", "Another structure of this formula, one from Alexandria in space group P4/mmm, lies 28 meV per atom below the crystal."]}, "run_times": {"this_property": ["r²SCAN single point with band energies (6 atoms, 378 k-points, bands at 132 k-points): 22 s on 4 vCPUs (Intel Xeon).", "r²SCAN single point with band energies, 4 runs (6 atoms, 378 k-points): from 6 s (bands at 312 k-points) to 15 s (bands at 320 k-points) on 16 vCPUs, summing to 38 s.", "BoltzTraP2, band interpolation and Boltzmann transport, 3 runs (6 atoms, 4 bands): from 8 s (312 irreducible k-points) to 10 s (774 irreducible k-points) on 4 vCPUs (Intel Xeon), summing to 27 s.", "Together these used 13 vCPU-minutes."]}}